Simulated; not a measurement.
{"material": "amorphous Zr₇₆Cu₂₄", "nominal_atomic_percent": {"Cu": 24.0, "Zr": 76.0}, "how_its_cells_were_made": "The learned potential PET-MAD-S 1.6 cooled 6 melts of about 100 atoms (starting temperature 1800 to 2100 K) at 14 to 42 K/ps, with its pressure corrected to DFT's, to 45% of their starting temperature, and then to 300 K in a few ps. VASP, in r²SCAN at one k-point, without spin, then relaxed each glass's atoms and volume at 0 K. So fast a quench leaves more disorder than a real glass has, and the composition may really crystallise or unmix.", "cell": "Number 2 of 6. One cell's values scatter about the glass's.", "atoms_in_the_cell": {"Cu": 24, "Zr": 76}, "structure": {"method": "A learned potential's quench, relaxed in r²SCAN by VASP.", "cubic_cell_side_angstrom": 12.69, "positions_angstrom": {"Cu": [[1.74, 2.12, 7.3], [7.86, 3.12, 3.5], [7.51, 9.78, 7.66], [3.43, 0.97, 8.68], [11.01, 6.26, 10.14], [1.99, 4.92, 0.84], [10.98, 6.51, 2.53], [5.67, 10.4, 3.12], [5.89, 1.53, 8.8], [11.52, 2.55, 8.27], [11.58, 1.21, 4.1], [3.24, 1.42, 3.62], [9.84, 12.29, 4.96], [12.37, 6.18, 6.75], [10.35, 5.44, 5.28], [10.4, 8.88, 9.91], [4.09, 8.19, 5.21], [8.01, 4.65, 5.61], [11.91, 8.92, 2.67], [10.99, 0.73, 10.05], [2.22, 12.38, 12.59], [4.18, 8.86, 10.17], [1.24, 1.05, 5.05], [10.72, 7.54, 7.73]], "Zr": [[11.27, 0.25, 7.17], [12.26, 11.98, 12.05], [6.18, 7.75, 3.71], [3.73, 8.91, 2.1], [1.27, 2.36, 12.56], [6.47, 1.56, 1.03], [3.08, 9.39, 7.64], [10.88, 8.01, 4.88], [9.29, 10.22, 12.04], [1.76, 9.05, 11.71], [8.38, 10.2, 4.28], [0.92, 1.2, 9.72], [0.84, 0.37, 2.42], [1.64, 12.06, 7.14], [2.38, 6.45, 6.62], [11.42, 3.37, 10.73], [10.75, 11.33, 1.81], [10.15, 10.04, 7.05], [12.21, 11.05, 4.53], [11.68, 4.96, 0.58], [8.73, 4.6, 10.57], [9.15, 0.96, 2.77], [2.56, 11.35, 10.14], [6.97, 4.62, 8.34], [6.54, 8.4, 0.7], [6.65, 12.42, 11.06], [0.82, 6.12, 11.4], [8.69, 1.94, 8.94], [4.01, 1.17, 11.3], [7.8, 12.46, 6.8], [9.17, 6.93, 12.18], [8.12, 7.47, 6.04], [5.69, 10.33, 5.78], [9.13, 11.51, 9.42], [12.46, 3.26, 5.91], [3.25, 4.12, 11.11], [11.35, 1.98, 0.87], [6.36, 2.59, 6.32], [6.13, 5.27, 1.07], [12.34, 10.88, 9.31], [1.67, 8.38, 4.2], [0.4, 5.72, 4.24], [11.7, 8.68, 12.36], [4.04, 3.61, 8.13], [7.37, 11.4, 1.39], [3.24, 6.42, 9.39], [8.81, 3.75, 0.87], [3.81, 2.97, 1.18], [5.32, 5.54, 5.79], [5.34, 3.39, 3.54], [6.14, 6.3, 10.78], [4.14, 0.77, 6.05], [4.51, 10.52, 12.32], [5.52, 7.8, 7.81], [3.84, 6.97, 12.49], [9.14, 0.73, 12.13], [1.35, 10.47, 1.74], [5.2, 11.56, 8.52], [3.47, 5.89, 3.05], [10.14, 4.79, 7.82], [6.74, 9.42, 10.28], [2.85, 11.17, 4.4], [9.33, 8.53, 1.94], [4.13, 12.42, 1.88], [9.32, 2.29, 5.75], [1.03, 7.3, 1.58], [1.1, 3.33, 2.87], [2.85, 3.7, 5.28], [0.95, 4.5, 8.71], [0.38, 7.86, 9.14], [6.24, 3.1, 11.14], [6.41, 0.28, 4.06], [8.35, 5.81, 3.16], [0.4, 9.2, 6.63], [10.7, 3.75, 3.34], [8.44, 7.31, 9.07]]}}, "density": {"method": "The volume that VASP's r²SCAN gave after the learned potential's quench.", "known_error": "Against 31 measured amorphous metals it was 3% high on average, and its root-mean-square error in a change was 9%.", "g_per_cm3": 6.87}, "resistivity": {"method": "Calculated by the Kubo–Greenwood formula, in r²SCAN without spin, by our plane-wave PAW DFT code, at 500 eV on a shifted 3×3×3 mesh. The formula's delta function is broadened to a half-width of 0.1 eV at 1/e of its height. The conductivity is averaged over the axes. The structure is VASP's relaxed one, with no thermal motion, so the temperature enters only by the Fermi function. Spin–orbit coupling, localisation beyond the cell, and a real sample's impurities, voids and surfaces are left out.", "known_error": "It narrowly missed our bar on 93 measured amorphous metals with under 40% of Mn, Fe and Co. It was about 10% low on average, and the root-mean-square error of the logarithm was 26% (32% among films), against 53% for one constant. By a split made afterwards, the 71 that are based on transition metals give 21% against 28%, with 83% of clearly different pairs in the right order, where our bar is 85%. All ten that measure over 300 µΩ cm came out at 0.4 to 0.7 of that. Only one of the 93 held nitrogen, and none was a boride or phosphide of an early transition metal.", "at_300_k_microohm_cm": 154.0, "at_other_broadenings_microohm_cm": {"0.05 eV": 157.0, "0.2 eV": 153.0, "0.4 eV": 146.0}, "notes_on_the_results": {"cautions": ["Among the checked alloys that were calculated at 100 to 200 µΩ cm, one constant did as well as this method (22%), so a small difference from another such alloy may not be real."]}}, "density_of_states": {"method": "Our sums over the same levels, in r²SCAN without spin, by our plane-wave PAW DFT code, each broadened by exp(−x²/s²) with s = 0.15 eV, and counting both spins.", "known_error": "It wasn't checked against measurements. A measured Sommerfeld coefficient is larger than the bare one, by the electrons' coupling to vibrations and spins.", "at_the_fermi_level_per_ev_and_atom": 0.98}, "run_times": ["r²SCAN ground state and Kubo–Greenwood sums in our DFT code (100 atoms): 388 s on 16 vCPUs (AMD EPYC)."]}